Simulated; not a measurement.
{"material": "La2Ni5B4", "space_group": "C2/m (12)", "method": "Plane-wave PAW DFT in our DFT code, on a perfect, fully ordered crystal, which may really be disordered, or stable only at another pressure or temperature. The main method, r²SCAN, relaxed it at 0 K within its space group, and searched its primitive cell for a lower electronic or magnetic state. Its Fermi surface is in r²SCAN, PBEsol, LAK (the meta-GGA of Lebeda, Aschebrock and Kümmel), HSE06 and r²SCAN with spin–orbit coupling, all from that structure and any moments, with no further search. Spin–orbit coupling is left out unless it's named. The interpolated bands were cut into sheets at a row of energies, for a thermal mean at 295 K, and Chambers's formula was summed over the electrons' semiclassical orbits on them, without magnetic breakdown. Except in any section on phonons, the scattering isn't calculated. Every state is assumed to have either the same mean free path λ or the same relaxation time, whose size then cancels from the weak-field Hall coefficient. In r²SCAN with spin–orbit coupling the sheets are the program's coarser ones, since the run with the usual ones failed. The Hall tensors for assumed scattering in r²SCAN with spin–orbit coupling, at 295 K, and any bands' parts of them, come instead from further runs, in which our own code summed the weak-field limit of Chambers's formula over the sheets' triangles, with no orbits. Those sheets were cut at the usual accuracy, though in r²SCAN with spin–orbit coupling without the program's optional refinement.", "definitions": "The Hall tensor R is that of E = (R B) × J, and is negative for electrons. Its mean is a third of its trace. The Hall density is 1/|eR|, from that mean, and counts the carriers only for a single round pocket. ρλ is the resistivity times an equal path, and its mean is that of the mean conductivity. The Hall mobility is the size of the mean R over the mean resistivity, so in an anisotropic metal it mixes directions. It's left out where the anisotropy is extreme, or puts it above the mobility for every choice of axes. The ballistic conductance is per area of the named plane. x lies along a, y in the plane of a and b, and z at right angles to both.", "tests": "Our tests, as shares of a Hall tensor's largest component (or of 0.5e-10 m³/C, if that is more), for assumed scattering: in the main method, finer meshes and sheets moved about 4,000 metals' tensors at 0 K by a median 0.3%, about one in 100 by over 10%, and the worst by 56%. Our own sum over the triangles stands in for the orbits where the usual sheets failed, where ρλ differs over tenfold between directions, or where the tensors at 0 and 295 K lie very far apart. In PBEsol, VASP with BoltzTraP2 repeated 131 cells of up to 8 atoms within a median 2.5% for equal paths and 5% for equal times, though a tenth were over about 20% off, and the worst 73%. The finer settings moved the mean transverse magnetoresistance at 100 T nm by a median 0.3% of itself and up to 20%, where it's over 0.001%. HSE06's k-mesh is twice as coarse as the others', and neither it nor the phonons' meshes were tested.", "lab_check": "Our Hall coefficients missed their lab check, which was fixed beforehand for equal paths. In 15 nonmagnetic compounds at room temperature, two of them silicides and none an aluminide, the main method's differed from the measured ones by a median 59%, with one sign wrong, and 5 of 14 elements' signs were wrong too. For equal times the compounds' differed by 57%, with no sign wrong. With the phonons' own scattering they differed by 39%, with no sign wrong, in the 14 that gave a value. Most of the measurements are of films or were read off figures, and three doubtful ones were left out. Other studies of three of our worst misses, which we looked for only afterwards, differ from those used by up to tenfold and lie nearer to ours, so these figures may overstate our errors up to twofold.", "doubts": ["Some of these results are doubtful; see the notes after them."], "with_the_phonons'_scattering": "Its phonons weren't calculated, so its stability is unchecked too.", "Hall_coefficient_at_295_K_for_assumed_scattering_1e-10_m3_C": {"r²SCAN": {"equal_mean_free_paths": {"xx": -6.03, "xz": -4.88, "yy": 2.51, "zx": -1.21, "zz": 2.75, "mean": -0.257}, "equal_relaxation_times": {"xx": -6.12, "xz": -4.14, "yy": 0.272, "zx": -0.835, "zz": 2.63, "mean": -1.07}}, "PBEsol": {"equal_mean_free_paths": {"xx": -5.74, "xz": -4.45, "yy": 2.49, "zx": -1.2, "zz": 2.6, "mean": -0.218}, "equal_relaxation_times": {"xx": -5.73, "xz": -3.69, "yy": 0.423, "zx": -0.812, "zz": 2.46, "mean": -0.951}}, "LAK": {"equal_mean_free_paths": {"xx": -5.69, "xz": -5.66, "yy": 2.48, "zx": -1.5, "zz": 3.2, "mean": -0.006}, "equal_relaxation_times": {"xx": -4.94, "xz": -5.23, "yy": 0.039, "zx": -1.24, "zz": 2.81, "mean": -0.698}}, "HSE06": {"equal_mean_free_paths": {"xx": -14.3, "xz": -4.51, "yy": 4.09, "zx": -1.2, "zz": 4.57, "mean": -1.86}, "equal_relaxation_times": {"xx": -17.1, "xz": -2.06, "yy": 0.4, "zx": -0.125, "zz": 4.8, "mean": -3.96}}, "r²SCAN with spin–orbit coupling": {"equal_mean_free_paths": {"xx": -6.16, "xz": -4.88, "yy": 2.5, "zx": -1.2, "zz": 2.76, "mean": -0.299}, "equal_relaxation_times": {"xx": -5.98, "xz": -4.22, "yy": 0.293, "zx": -0.862, "zz": 2.7, "mean": -0.994}}}, "its_mean_for_equal_paths": {"sign": "It's within 0.05e-10 m³/C of zero in at least one method, so its sign is unsure.", "range_across_methods_1e-10_m3_C": 1.85, "as_percent_of_their_mean_size": 350.0}, "from_that_mean": {"HSE06": {"sign": "as of electrons", "Hall_density_1e22_per_cm3": 3.35, "Hall_density_per_atom": 0.423, "Hall_mobility_for_each_nm_of_path_cm2_V_s": 0.712}}, "by_band_in_r²SCAN_for_equal_paths": {"about": "The bands near the Fermi level, upwards in energy, but for those with next to no part. Two that a screw axis sticks together on a face of the zone count as one.", "bands": [{"percent_of_the_conductivity": 0.1, "part_of_the_mean_Hall_coefficient_1e-10_m3_C": 0.04}, {"percent_of_the_conductivity": 53.5, "part_of_the_mean_Hall_coefficient_1e-10_m3_C": 4.48}, {"percent_of_the_conductivity": 46.3, "part_of_the_mean_Hall_coefficient_1e-10_m3_C": -4.76}, {"percent_of_the_conductivity": 0.1, "part_of_the_mean_Hall_coefficient_1e-10_m3_C": -0.022}]}, "magnetoresistance": {"about": "The rise of the resistivity in a field, in % and to no finer than 0.001, for equal paths. It depends only on the field times the path. A mean is over fields and currents along x, y and z. These values have no lab check.", "transverse_mean": {"r²SCAN": {"100 T nm": 1.2, "1000 T nm": 36.0}, "PBEsol": {"100 T nm": 1.2, "1000 T nm": 35.0}, "LAK": {"100 T nm": 1.3, "1000 T nm": 40.0}, "HSE06": {"100 T nm": 0.99, "1000 T nm": 38.0}, "r²SCAN with spin–orbit coupling": {"100 T nm": 1.1, "1000 T nm": 36.0}}, "longitudinal_mean": {"r²SCAN": {"100 T nm": 0.56, "1000 T nm": 19.0}, "PBEsol": {"100 T nm": 0.6, "1000 T nm": 20.0}, "LAK": {"100 T nm": 0.56, "1000 T nm": 19.0}, "HSE06": {"100 T nm": 0.42, "1000 T nm": 15.0}, "r²SCAN with spin–orbit coupling": {"100 T nm": 0.54, "1000 T nm": 19.0}}, "in_r²SCAN_at_100_T_nm": {"field along x": {"current along x": 0.33, "current along y": 1.8, "current along z": 1.3}, "field along y": {"current along x": 0.62, "current along y": 0.37, "current along z": 0.95}, "field along z": {"current along x": 1.0, "current along y": 1.3, "current along z": 0.97}}}, "Fermi_surface": {"r²SCAN": {"rho_lambda_1e-16_ohm_m2": {"xx": 16.3, "xz": 3.74, "yy": 17.2, "zx": 3.74, "zz": 38.8, "mean": 20.4}, "mean_speed_1e5_m_s": 3.19, "ballistic_conductance_1e15_S_m2": {"(001)": 0.249, "(100)": 0.352, "(010)": 0.409, "(110)": 0.388, "(101)": 0.267, "(011)": 0.345, "(111)": 0.314}}, "PBEsol": {"rho_lambda_1e-16_ohm_m2": {"xx": 15.8, "xz": 3.3, "yy": 17.3, "zx": 3.3, "zz": 35.4, "mean": 19.8}, "mean_speed_1e5_m_s": 3.05, "ballistic_conductance_1e15_S_m2": {"(001)": 0.265, "(100)": 0.366, "(010)": 0.413, "(110)": 0.396, "(101)": 0.284, "(011)": 0.352, "(111)": 0.325}}, "LAK": {"rho_lambda_1e-16_ohm_m2": {"xx": 17.2, "xz": 4.15, "yy": 17.5, "zx": 4.15, "zz": 40.5, "mean": 21.1}, "mean_speed_1e5_m_s": 3.12, "ballistic_conductance_1e15_S_m2": {"(001)": 0.24, "(100)": 0.336, "(010)": 0.402, "(110)": 0.377, "(101)": 0.255, "(011)": 0.337, "(111)": 0.304}}, "HSE06": {"rho_lambda_1e-16_ohm_m2": {"xx": 20.9, "xz": 2.17, "yy": 22.8, "zx": 2.17, "zz": 44.5, "mean": 26.2}, "mean_speed_1e5_m_s": 3.84, "ballistic_conductance_1e15_S_m2": {"(001)": 0.198, "(100)": 0.286, "(010)": 0.315, "(110)": 0.301, "(101)": 0.223, "(011)": 0.27, "(111)": 0.252}}, "r²SCAN with spin–orbit coupling": {"rho_lambda_1e-16_ohm_m2": {"xx": 16.4, "xz": 3.71, "yy": 17.3, "zx": 3.71, "zz": 38.7, "mean": 20.5}, "mean_speed_1e5_m_s": 3.14, "ballistic_conductance_1e15_S_m2": {"(001)": 0.249, "(100)": 0.352, "(010)": 0.408, "(110)": 0.387, "(101)": 0.267, "(011)": 0.344, "(111)": 0.313}}}, "at_0_K": {"Hall_coefficient_1e-10_m3_C": {"r²SCAN": {"equal_mean_free_paths": {"xx": -6.12, "xz": -5.27, "yy": 3.15, "zx": -1.28, "zz": 2.83, "mean": -0.043}, "equal_relaxation_times": {"xx": -6.07, "xz": -4.37, "yy": 0.264, "zx": -0.863, "zz": 2.6, "mean": -1.07}}}, "largest_change_of_a_component_with_finer_meshes_and_sheets_in_r²SCAN": {"equal_mean_free_paths": {"1e-10_m3_C": 0.003, "percent_of_the_largest_component": 0.1}, "equal_relaxation_times": {"1e-10_m3_C": 0.02, "percent_of_the_largest_component": 0.3}}}, "copper_calculated_likewise": {"Hall_coefficient_at_295_K_1e-10_m3_C": {"with_the_phonons'_scattering": {"r²SCAN": -0.399, "PBEsol": -0.389, "RPBE": -0.477}, "equal_mean_free_paths": {"r²SCAN": -0.357, "PBEsol": -0.358, "LAK": -0.35, "HSE06": -0.375}, "equal_relaxation_times": {"r²SCAN": -0.452, "PBEsol": -0.453, "LAK": -0.444, "HSE06": -0.472}}, "transverse_magnetoresistance_at_100_T_nm_percent": {"r²SCAN": 0.027, "PBEsol": 0.027, "LAK": 0.027, "HSE06": 0.028}}, "structure_in_r²SCAN": {"conventional_cell": {"lengths_A": [9.7503, 5.1253, 6.7823], "angles_deg": [90.0, 124.91, 90.0]}, "primitive_vectors_A": [[4.8752, -2.5627, 0.0], [4.8752, 2.5627, 0.0], [-3.8817, 0.0, 5.5616]], "fractional_sites": [["La", 0.2744, 0.2744, 0.8529], ["La", 0.7256, 0.7256, 0.1471], ["Ni", 0.0, 0.0, 0.0], ["Ni", 0.825, 0.3303, 0.3747], ["Ni", 0.6697, 0.175, 0.6253], ["Ni", 0.175, 0.6697, 0.6253], ["Ni", 0.3303, 0.825, 0.3747], ["B", 0.2211, 0.2211, 0.3403], ["B", 0.7789, 0.7789, 0.6597], ["B", 0.403, 0.403, 0.3647], ["B", 0.597, 0.597, 0.6353]]}, "notes_on_the_results": {"doubts": ["In HSE06 the program warned of a possible lower state, with a gap or unpaired spins, though true metals can get that warning too. None was searched for.", "In r²SCAN its bands' parts of the mean Hall coefficient for equal paths nearly cancel, so unequal scattering could change even its sign.", "In r²SCAN its ρλ differs 2.5-fold between directions, so a polycrystal's Hall coefficient can lie far from this mean."]}, "run_times": ["r²SCAN relaxation of the crystal, with a search for lower electronic states, in our DFT code (11 atoms): 683 s on 32 vCPUs (Intel Xeon).", "r²SCAN Fermi sheets at 295 K, with their orbits in a magnetic field, in our DFT code (11 atoms): 402 s on 16 vCPUs (Intel Xeon).", "r²SCAN Fermi sheets at 0 K, with their orbits in a magnetic field, in our DFT code, 2 runs (11 atoms): 98 to 397 s each on 16 vCPUs (Intel Xeon).", "PBEsol Fermi sheets at 295 K, with their orbits in a magnetic field, in our DFT code (11 atoms): 190 s on 16 vCPUs (AMD EPYC).", "LAK Fermi sheets at 295 K, with their orbits in a magnetic field, in our DFT code (11 atoms): 155 s on 16 vCPUs (AMD EPYC).", "HSE06 Fermi sheets at 295 K, with their orbits in a magnetic field, in our DFT code (11 atoms): 494 s on 16 vCPUs (Intel Xeon).", "r²SCAN with spin–orbit coupling Fermi sheets at 295 K, with their orbits in a magnetic field, in our DFT code, in which at least one calculation stopped for want of memory: 357 s on 16 vCPUs (AMD EPYC).", "r²SCAN with spin–orbit coupling Fermi sheets at 295 K, with their orbits in a magnetic field, in our DFT code (11 atoms): 175 s on 16 vCPUs (AMD EPYC).", "r²SCAN with spin–orbit coupling Fermi sheets at 295 K, for the sum over their triangles, in our DFT code (11 atoms): 508 s on 16 vCPUs (Intel Xeon)."]}